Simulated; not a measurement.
{"formula": "Sr2In3Bi2", "space_group": "C2/m", "property": "plasma frequency and Fermi velocity", "method": {"name": "r²SCAN+rVV10", "program": "The DFT code and BoltzTraP2 26.3.1", "known_error": "In our tests on 28 metals, its plasma frequencies missed the measured ones by 13% in the median and were mostly too high, most of all in the magnets Fe and FeSn, at 1.7 and 2.6 times the measured."}, "notes": ["BoltzTraP2 interpolated the bands from 768 irreducible k-points. The sums over the Fermi surface are at 300 K, without spin–orbit coupling. The plasma frequency is Drude's, unscreened. All electrons are taken to have one mean free path λ, which isn't calculated. Correlations that make electrons heavier are left out."], "values": {"plasma_frequency_eV": 3.82, "rms_fermi_velocity_1e5_m_per_s": 6.55, "resistivity_times_mean_free_path_1e-16_ohm_m2": 24.7, "lowest_plasma_frequency_eV": 2.3, "highest_plasma_frequency_eV": 4.74, "resistivity_times_mean_free_path_along_best_axis_1e-16_ohm_m2": 17.4, "resistivity_times_mean_free_path_along_worst_axis_1e-16_ohm_m2": 53.4}, "structure": {"cell": {"a": 11.751, "b": 5.241, "c": 7.387, "beta": 102.91}, "sites": [["Sr", "4i", 0.3641, 0, 0.24], ["In", "2a", 0, 0, 0], ["In", "4i", 0.0958, 0, 0.4067], ["Bi", "4i", 0.3379, 0, 0.7562]], "relaxed_in": "r²SCAN+rVV10", "starting_structure": "a calculated one from the Alexandria database"}, "ground_state": {"method": "r²SCAN+rVV10", "program": "dft", "energy_above_hull_meV_per_atom": 114, "magnetic_order": "none"}, "notes_on_the_results": {"notes": ["The plasma frequency is 4.74 eV at 12° from [101], 4.00 along b and 2.30 at 15° from [10−1], with a root mean square of 3.82. On their own k-mesh, these sums have 0.41 states per eV and atom at the Fermi level.", "The resistivity times λ is 17.4 × 10⁻¹⁶ Ω m² at 10° from [101], 22.0 along b and 53.4 at 16° from [10−1], with a harmonic mean of 24.7."]}, "run_times": {"this_property": ["r²SCAN+rVV10 single point with band energies, 5 runs (7 atoms, 240 k-points): from 6 s (bands at 102 k-points) to 25 s (bands at 768 k-points) on 16 vCPUs, summing to 70 s.", "BoltzTraP2, band interpolation and Boltzmann transport, 3 runs (7 atoms, 4 bands): from 5 s (102 irreducible k-points) to 10 s (768 irreducible k-points) on 4 vCPUs (AMD EPYC), summing to 22 s.", "Together these used 20 vCPU-minutes."]}}